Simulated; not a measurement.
{"formula": "AgZn3GaS5", "space_group": "P1", "property": "second-order optical susceptibility", "method": {"name": "r²SCAN perturbation theory to third order, for the electrons at low frequency with the ions held", "program": "The DFT code, with our own scripts for the figures over directions", "known_error": "In our tests on 17 crystals with gaps over 1.5 eV in r²SCAN, a main entry was typically 15% from the one measured with infrared light and at worst 3 times it, in NaNO₂, and small entries were far rougher."}, "notes": ["The response has local fields but no excitons, and keeps r²SCAN's own gap, which is about 2.2 eV on its k-mesh, though a mesh can miss the band edges.", "d is half of χ⁽²⁾, in Voigt's notation with x along a, y along b and z normal to both. Symmetry, and Kleinman's at low frequency, gives the entries that aren't listed, and all change sign in the inverted crystal.", "A powder's d is Kurtz and Perry's root mean square over orientations, which ignores phase matching. The largest d is a size, without its sign.", "Miller's ratio is the powder's d over the cube of the mean linear susceptibility.", "The remaining notes are on the crystal's structure and ground state.", "r²SCAN puts Cu's and Ag's filled d levels too high, so such a compound's gap is typically 0.6 to 1.1 eV too narrow, and can close."], "values": {"powder_d_pm_per_V": 6.89, "largest_d_with_pump_and_harmonic_polarised_alike_pm_per_V": 14.5, "light_polarised_for_that_d": "at θ = 89° from z and φ = 1° from x", "d_pm_per_V": {"d11": -14.5, "d13": 5.3, "d12": 5.06, "d22": -1.69, "d32": 1.52, "d23": -0.82, "d33": 0.58, "d16": -0.55, "d31": -0.5, "d14": -0.02}, "refractive_indices_for_light_polarised": {"at θ = 65° from z and φ = 92° from x": 2.376, "at θ = 25° from z and φ = −83° from x": 2.38, "at θ = 88° from z and φ = −177° from x": 2.404}, "miller_ratio_pm_per_V": 0.067}, "structure": {"cell": {"a": 6.339, "b": 6.667, "c": 10.193, "alpha": 70.97, "beta": 90, "gamma": 89.96}, "sites": [["Ag", "1a", 0, 0, 0], ["Ag", "1a", 0.4981, 0.1329, 0.4015], ["Zn", "1a", 0.0056, 0.7866, 0.407], ["Zn", "1a", 0.0064, 0.4077, 0.1982], ["Zn", "1a", 0.497, 0.3434, 0.9973], ["Zn", "1a", 0.5087, 0.9243, 0.8072], ["Zn", "1a", 0.512, 0.5241, 0.6027], ["Zn", "1a", 1.0029, 0.596, 0.8029], ["Ga", "1a", 0.0052, 0.1915, 0.6002], ["Ga", "1a", 0.5057, 0.7268, 0.2027], ["S", "1a", 0.1007, 0.1283, 0.4016], ["S", "1a", 0.1356, 0.5154, 0.6051], ["S", "1a", 0.1349, 0.3567, 1.0011], ["S", "1a", 0.1393, 0.9303, 0.784], ["S", "1a", 0.1457, 0.7206, 0.2161], ["S", "1a", 0.6025, 0.9985, 0.0085], ["S", "1a", 0.6338, 0.6, 0.7976], ["S", "1a", 0.6369, 0.7737, 0.4], ["S", "1a", 0.6377, 0.4181, 0.1877], ["S", "1a", 0.6456, 0.1926, 0.6179]], "relaxed_in": "r²SCAN", "starting_structure": "a calculated one from the Materials Project"}, "ground_state": {"method": "r²SCAN", "program": "dft", "energy_above_hull_meV_per_atom": 13, "magnetic_order": "none"}, "run_times": {"this_property": ["r²SCAN DFPT Raman tensors and χ⁽²⁾ with their ground state (20 atoms, 48 k-points, 144-point k-mesh for the density and further k-points of its own for the field's response): 18 min on 16 vCPUs (AMD EPYC)."]}}